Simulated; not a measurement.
{"formula": "K3CdMn2F9", "space_group": "P-3m1", "property": "refractive index and optical absorption", "method": {"name": "r²SCAN+U by independent particles, moved to HSE06's gap, without excitons, local fields, phonons or spin–orbit coupling", "program": "dft", "known_error": "We have no test on magnets, and in our tests on 54 other crystals with direct gaps over 1.2 eV, it missed the refractive index measured below the gap by 3% on average."}, "notes": ["In a magnet one shift for all transitions is crude, and those within an ion's own shell, which colour many such crystals, are missing.", "The onsets share the error of HSE06's gap. We have no test on such salts of divalent manganese, and in our tests on ten ionic halides without moments, to which it gave 4 to 6 eV, HSE06 was 1.1 to 2.6 eV narrower than the measured band gap.", "The remaining notes are on the crystal's structure and ground state.", "In our tests on five chlorides and bromides, the gap in r²SCAN with a U was up to 1.5 eV too narrow. We have tested no fluoride, whose gap may be several eV too narrow.", "r²SCAN+U can choose the wrong magnetic order, or give one to a crystal that really has none."], "values": {"refractive_index_at_long_wavelengths": 1.48, "electronic_permittivity": 2.18, "refractive_index_at_589_nm": 1.49, "birefringence_at_long_wavelengths": 0.0, "birefringence_at_589_nm": 0.0, "abbe_number": 60, "onset_of_direct_absorption_at_1_per_μm_eV": 4.6, "onset_above_band_gap_eV": 0.42, "onset_of_direct_absorption_at_10_per_μm_eV": 7.75, "direct_absorption_at_589_nm_per_μm": 0, "efficiency_of_an_ideal_solar_cell_0.5_μm_thick_by_direct_absorption_percent": 0.0}, "structure": {"cell": {"a": 6.017, "c": 7.381}, "sites": [["K", "1a", 0, 0, 0], ["K", "2d", "1/3", "2/3", 0.3316], ["Cd", "1b", 0, 0, 0.5], ["Mn", "2d", "1/3", "2/3", 0.8397], ["F", "3e", 0.5, 0, 0], ["F", "6i", 0.1709, 0.8291, 0.674]], "relaxed_in": "r²SCAN+U (U = 1.7 eV on Mn)", "starting_structure": "a calculated one from the Alexandria database"}, "ground_state": {"method": "r²SCAN+U", "program": "dft", "energy_above_hull_meV_per_atom": 11, "magnetic_order": "antiferromagnetic"}, "notes_on_the_results": {"notes": ["Every transition is moved up by 1.05 eV, which makes the least direct gap 4.19 eV, as in HSE06. That is also its band gap.", "The transition across r²SCAN+U's least direct gap, at Γ, is weak: its Kane energy 2|p|²/m is 0.08 eV, as a mean over polarisations (0.12 across c and 0.00 along c). That is summed over the 2 transitions within about 0.03 eV of the lowest. No transition at that point up to 3.0 eV higher has a mean Kane energy of 1 eV.", "Direct absorption that is under 1 per μm, but can still matter in a thick piece, begins at the least direct gap of 4.19 eV.", "Some polarisation reaches 1 per μm at 4.52 eV, and at 4.88 eV all of them do, a spread of 0.36 eV. By axis, it is first reached at 4.52 eV across c and 4.88 eV along c.", "Up to 11 eV, the mean ε₂, smoothed by 0.1 eV, has peaks of 0.36 at 5.9 eV, 0.21 at 7.1 eV, 0.99 at 7.9 eV and 1.5 at 10.9 eV."]}, "run_times": {"this_property": ["HSE06 single point with band energies (15 atoms, 18 k-points, bands at 2 k-points, spin-polarised): 20 s on 16 vCPUs (AMD EPYC).", "r²SCAN+U single point with independent-particle optics (15 atoms, 144 k-points, 129 bands, k·p interpolation between the k-points, spin-polarised): 79 s on 4 vCPUs (AMD EPYC).", "r²SCAN+U single point with independent-particle optics (15 atoms, 144 k-points, 1 k-point for the optics, 35 empty bands, spin-polarised): 54 s on 4 vCPUs (AMD EPYC).", "Together these used 14 vCPU-minutes."]}}